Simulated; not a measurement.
{"formula": "LaPdSn", "space_group": "P-62m", "property": "phonon-limited electrical resistivity", "method": {"name": "Harmonic phonons and their coupling to the electrons by linear response in r²SCAN, without spin–orbit coupling, and then the Boltzmann equation, whose result our own script scales to the converged plasma energy", "program": "dft", "known_error": "In our tests it gave 0.35 to 1.6 times the measured resistivities of 37 compounds, and typically 0.85 times."}, "notes": ["The mesh of phonons stands for a supercell 13 Å wide. The electrons' smearing of 0.4 eV, with which the phonons were calculated, can hide a weak charge-density wave. For the sums over the Fermi surface, the phonons and their coupling were interpolated onto a much denser mesh.", "The resistivity that is given without an axis is the inverse of the conductivity's mean over directions, the mean free path is a mean too, and the plasma energy a root mean square.", "In our tests on 20 superconductors, λ in r²SCAN was typically 1.5 times the value inferred from experiment."], "caution": "Some of these results are doubtful; see the notes after them.", "structure": {"cell": {"a": 7.7, "c": 4.213}, "sites": [["La", "3f", 0.4152, 0, 0], ["Pd", "1a", 0, 0, 0], ["Pd", "2d", "1/3", "2/3", 0.5], ["Sn", "3g", 0.7536, 0, 0.5]], "relaxed_in": "r²SCAN", "starting_structure": "a calculated one from the Materials Project"}, "values": {"resistivity_300K_microohm_cm": 47, "resistivity_by_axis_300K_microohm_cm": {"a": 62, "c": 32}, "resistivity_rise_300K_percent_per_K": 0.34, "resistivity_77K_microohm_cm": 9.6, "resistivity_of_8nm_wire_along_best_of_three_axes_300K_microohm_cm": 40, "current_weighted_mean_free_path_300K_nm": 12, "drude_lifetime_300K_fs": 24, "electronic_thermal_conductivity_by_wiedemann_franz_300K_W_per_m_K": 16, "plasma_energy_eV": 2.1, "plasma_energy_by_axis_eV": {"a": 1.7, "c": 2.8}, "root_mean_square_fermi_speed_1e6_m_per_s": 0.41, "states_of_both_spins_at_fermi_level_per_eV_per_atom": 0.24, "electron_phonon_coupling_lambda": 0.17, "transport_electron_phonon_coupling": 0.18, "phonon_energy_below_which_half_of_the_transport_coupling_lies_meV": 10, "phonon_energy_below_which_half_of_the_resistivity_at_77K_lies_meV": 10}, "ground_state": {"method": "r²SCAN", "program": "dft", "energy_above_hull_meV_per_atom": 0, "magnetic_order": "none"}, "notes_on_the_results": {"notes": ["In μΩ cm, the resistivity is 1207 times the transport coupling, λ_tr, over the square of the plasma energy in eV, times 0.98 for how fully 300 K excites the phonons, and times 0.96 for the rest: the current favours the states that scatter least, and the bands change within kT of the Fermi level. The rise with temperature and the value at 77 K are by Ziman's formula, which at 77 K lay 10 to 80% above the full Boltzmann equation in our tests.", "The wire is a square one along c, the best of three directions at right angles, whose walls scatter every electron diffusely. Wires in other directions may differ: in our two tests on cubic metals, they gave up to 7% more in NiAl, and about twice as much in ReO₃.", "The mean free path isn't scaled to the converged plasma energy, and its convergence with the mesh for the Fermi surface wasn't checked. With an eighth of the points on the mesh for the Fermi surface, the resistivity comes out within 1%, and the wire's differs by 1%. The full mesh's density of states is within 3% of the converged one. The phonons' own mesh wasn't refined. At q = (0, 0, 0.5) and q = (0.5, 0, 0.5) in the reciprocal axes of the cell that is given, where a distortion would double the primitive cell, the phonons are merely interpolated, so an instability there could be missed."]}, "run_times": {"this_property": ["r²SCAN single point, 2 runs (9 atoms): 10 s (54 k-points) and 27 s (588 k-points) on 4 vCPUs (AMD EPYC).", "r²SCAN relaxation (9 atoms, 225 k-points, 2 steps): 19 s on 4 vCPUs (AMD EPYC).", "r²SCAN DFPT electron–phonon coupling with its ground state, Boltzmann resistivity and Eliashberg equations (9 atoms, 324 k-points, 12-point q-mesh, 6,144-point fine k- and q-mesh): 16 min on 60 vCPUs (Intel Xeon).", "Together these used 16 vCPU-hours."]}}